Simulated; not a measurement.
{"title": "Electromigration barriers: the Si adatom on RhSi(011)", "crystal": {"formula": "RhSi", "structure": "MnP type", "space group": "Pnma (62)", "r²SCAN conventional cell's edges in Å, and its angles": [5.544, 3.09, 6.379, 90.0, 90.0, 90.0]}, "face": "An ideal cut, bare and relaxed, with no search for a reconstruction or segregation. It has Si outermost. Of this plane's 4 ideal cuts it's the lowest in r²SCAN, at the exact composition. Of the 5 densest lattice planes that were compared, this has the lowest r²SCAN surface energy, as the mean of a cut's two sides. Those cuts are all between whole layers. A face with only part of its top layer wasn't among them, and can be lower.", "method": "Plane-wave PAW DFT, in a periodic slab of 112 atoms, 8.8 Å thick, with its lowest layers held, about 15 Å of vacuum and a dipole correction, at the perfect crystal's lattice at 0 K, with no spin–orbit coupling or zero-point energy. The learned potential PET-MAD proposed the starting structures, and gives none of the values. Structures and vibrations are r²SCAN's, without spin, with 0.25 eV of Gaussian smearing and k-points about 0.24 Å⁻¹ apart. Energies are single points on an interpolated mesh that is twice as fine, extrapolated from 0.15 eV of smearing to none, each with a search for lower electronic and magnetic states at 0.24 Å⁻¹. PBEsol and RPBE take those structures, scaled to their own volumes of the crystal. The smooth cutoff's middle is 450 eV in r²SCAN and 360 eV in the others. The vibrations of the saddle of hop 2 were run separately, in 11 minutes on an H100, and aren't among its listed runs.", "lab_check": "This method missed its lab check. The main method differed from 11 measured barriers of a metal's own adatom, on faces of Al, Cu, Ir, Rh and W, by 22% on average (9 too high), and gave no value for 1 more. Our limit for passing is 20%. Vacancies, formation energies and compounds' faces are unchecked.", "our_tests": "In r²SCAN, on pure metals, larger slabs moved 47 defects' easiest barriers on average by 5% of their mean size (0.29 eV at most, and 8 by over 10%), their formation energies by 10% (0.22 eV, and 22), and 39 activation energies by 4% (0.28 eV, and 7). Denser k-points moved barriers and activation energies by under 1% on average, and δD's prefactor by up to twofold. Compounds' faces weren't tested so. A search can miss a lower form or route. ", "about": "As this defect travels it carries 1 Si atom with it. A migration barrier is the highest saddle of the lowest route found on which the defect advances without end, over the lowest form that has the same atoms, which needn't lie on that route. How much it carries depends on its number too, so the activation energy adds its formation energy, with atoms taken from or given to the bulk. That is an effective energy at 300 °C, with the chemical potentials that the bulk's single defects set at the exact composition. δD is its number per area in equilibrium, with its vibrations' entropy, times its diffusion coefficient and an atom's volume, on a terrace with no steps or thermal expansion. Neither δD nor the activation energy is given where it forms for under 0.15 eV in this slab, since a face with so cheap a defect wouldn't stay as it was cut. Rates are from classical harmonic transition-state theory, with the forms in equilibrium with each other, and are poor for barriers under about 0.15 eV. All methods use r²SCAN's vibrations of all the free atoms, in which any mode under 0.6 THz counts as that, but for a saddle's unstable one. Diffusion is that of a walk on the listed hops. A hop with no prefactor of its own takes that of r²SCAN's limiting one, and a form with no vibrations of its own takes the entropy of r²SCAN's lowest. The walk's count of parallel paths can be threefold off. The temperatures stand for a working chip, an accelerated test and the hottest step in making its wiring, at zero pressure. The current's force isn't calculated here. Lengths are in Å, volumes in Å³, charges in e and moments in μB. Bader charges are rough, and are left out where the program found their basins unstable.", "search": {"about": "The potential tried the extra atom's hops, alone and in exchange with a neighbour. The defect could have at most two further misplaced atoms or empty sites, within about 5 Å, and no deeper than 1.6 Å. It sought no saddle over 7 eV. r²SCAN screened the likely hops by single points, and refined the lowest routes by climbing-image elastic bands.", "on the potential": {"forms": 11, "elastic bands": 30}, "in r²SCAN": {"single points": 10, "relaxations": 2, "elastic bands": 4}}, "supercell": [[11.0889, -7.0875, 0.0], [11.0889, 7.0875, 0.0], [0.0, 0.0, 24.0]], "top layers of the clean face, in r²SCAN": {"Si": {"mean Bader charge": 0.75}, "Rh": {"mean Bader charge": -0.89}}, "forms, with energies over each method's lowest": [{"form": 1, "energy, eV": {"r²SCAN": 0.0, "PBEsol": 0.0, "RPBE": 0.0}, "in r²SCAN": {"parts": [{"part": "Si adatom", "height over the top": 0.88, "straight beneath": "Si, 2.4 down", "neighbours": {"Si": "1 at 2.43, 1 at 2.44", "Rh": "1 at 2.48, 1 at 2.49, 1 at 2.57, 1 at 2.95"}, "Bader charge": 0.35}], "structure": {"elements, in order": "Si24Rh24Si33Rh32", "positions": [[12.8421, -4.7042, 7.2214], [12.1079, -1.1604, 7.2214], [14.8801, -3.3778, 8.2954], [4.5255, 0.166, 8.2954], [12.8421, -3.3572, 10.0021], [1.019, 0.1865, 10.0021], [7.2977, 2.3833, 7.2214], [17.6524, -1.1604, 7.2214], [9.3356, 3.7097, 8.2954], [10.0699, 0.166, 8.2954], [7.2977, 3.7303, 10.0021], [6.5635, 0.1865, 10.0021], [12.8421, 2.3833, 7.2214], [12.1079, 5.9271, 7.2214], [14.8801, 3.7097, 8.2954], [15.6144, 0.166, 8.2954], [12.8421, 3.7303, 10.0021], [12.1079, 0.1865, 10.0021], [18.3866, 2.3833, 7.2214], [6.5635, -1.1604, 7.2214], [9.3356, -3.3778, 8.2954], [21.1588, 0.166, 8.2954], [7.2977, -3.3572, 10.0021], [17.6524, 0.1865, 10.0021], [11.0774, -3.215, 6.5], [2.7837, 0.3287, 6.5], [13.8496, -1.3232, 9.0168], [11.1004, -4.867, 9.0168], [11.0774, -1.868, 9.2807], [2.7837, 1.6757, 9.2807], [16.6219, -3.215, 6.5], [8.3282, 0.3287, 6.5], [19.3941, -1.3232, 9.0168], [5.556, 2.2206, 9.0168], [16.6219, -1.868, 9.2807], [8.3282, 1.6757, 9.2807], [11.0774, 3.8725, 6.5], [13.8726, 0.3287, 6.5], [2.7607, -1.3232, 9.0168], [11.1004, 2.2206, 9.0168], [11.0774, 5.2195, 9.2807], [13.8726, 1.6757, 9.2807], [5.533, -3.215, 6.5], [19.4171, 0.3287, 6.5], [8.3052, -1.3232, 9.0168], [16.6449, 2.2206, 9.0168], [5.533, -1.868, 9.2807], [19.4171, 1.6757, 9.2807], [14.8884, -1.9933, 11.0893], [4.5221, 1.5758, 11.1177], [12.8268, -1.9324, 12.8035], [12.1009, -5.4878, 12.8044], [14.9337, -0.4145, 13.7646], [15.5705, -3.9972, 13.9755], [12.7803, -0.44, 15.4521], [12.1121, -3.9806, 15.3179], [9.3412, 5.1146, 11.1161], [10.0716, 1.5744, 11.1188], [18.3981, -1.962, 12.8022], [6.5634, 1.5965, 12.8044], [20.4938, -0.457, 13.9672], [10.0036, 3.0902, 13.9849], [18.4307, -0.427, 15.3222], [6.5617, 3.0901, 15.3724], [3.7946, -1.9731, 11.1218], [15.6123, 1.5861, 11.105], [12.8342, 5.1447, 12.8005], [12.112, 1.5864, 12.8298], [3.854, -0.4558, 13.9866], [15.5487, 3.0708, 14.0017], [1.7509, -0.4341, 15.3057], [12.1047, 3.1099, 15.3314], [9.3359, -1.9712, 11.1179], [10.063, -5.508, 11.1183], [7.2997, -1.9478, 12.8026], [17.6371, 1.5825, 12.8193], [9.4112, -0.4585, 13.9881], [10.0004, -4.0072, 13.9841], [7.2985, -0.4382, 15.2999], [6.5611, -3.9753, 15.3422], [4.0176, 6.4827, 16.1826], [2.7631, 0.0829, 11.8437], [11.0912, -3.4598, 11.8536], [11.0879, 12.0277], [13.8675, -3.9697, 12.0621], [2.6909, 1.617, 14.5832], [11.1903, -1.9484, 14.5888], [11.062, -6.037, 14.8398], [13.9228, -2.468, 14.8637], [8.3135, 0.077, 11.8482], [16.6402, -3.4676, 11.8486], [16.6284, -0.4889, 12.0362], [8.3232, 3.0847, 12.0306], [8.2387, 1.6095, 14.5863], [16.6436, -1.923, 14.7562], [5.5258, 1.0505, 14.8347], [8.2987, 4.5981, 14.8481], [13.8584, 0.0727, 11.7648], [11.0959, 3.6185, 11.8483], [11.077, 6.632, 12.0294], [13.8629, 3.0767, 12.0617], [13.8099, 1.5786, 14.6817], [11.1566, 5.1474, 14.5875], [11.0779, 1.0529, 14.8584], [13.8737, 4.5895, 14.8232], [19.3898, 0.0741, 11.8438], [5.5416, -3.4815, 11.8656], [5.5356, -0.4589, 12.0338], [8.3152, -4.0034, 12.0358], [19.2897, 1.6043, 14.5802], [5.6204, -1.9522, 14.585], [16.5806, 1.0112, 14.9897], [8.3359, -2.4995, 14.8341]]}}}, {"form": 2, "energy, eV": {"r²SCAN": 0.63, "PBEsol": 0.69, "RPBE": 0.54}, "in r²SCAN": {"parts": [{"part": "Si adatom", "height over the top": 1.53, "straight beneath": "no atom", "neighbours": {"Si": "1 at 2.30, 1 at 2.32", "Rh": "1 at 2.58, 1 at 2.68"}}]}}], "hops, with energies likewise": [{"hop": 1, "from form": 1, "to form": 1, "moves": ["Si goes 3.55 Å"], "saddle, eV": {"r²SCAN": 0.79, "PBEsol": 0.81, "RPBE": 0.7}, "r²SCAN Vineyard prefactor from form 1, THz": 1.1}, {"hop": 2, "from form": 1, "to form": 2, "moves": ["Si goes 3.19 Å"], "saddle, eV": {"r²SCAN": 1.26, "PBEsol": 1.27, "RPBE": 1.11}, "r²SCAN Vineyard prefactor from form 1, THz": 2.3}, {"hop": 3, "from form": 2, "to form": 1, "moves": ["Si goes 3.38 Å"], "saddle, eV": {"r²SCAN": 1.4, "PBEsol": 1.41, "RPBE": 1.23}, "r²SCAN Vineyard prefactor from form 1, THz": 1.1}, {"hop": 4, "from form": 1, "to form": 1, "moves": ["Si goes 3.3 Å, from Si's site to off the sites", "Si goes 2.39 Å, from off the sites to Si's site"], "saddle, eV": {"r²SCAN": 1.42, "PBEsol": 1.43, "RPBE": 1.29}, "r²SCAN Vineyard prefactor from form 1, THz": 1.9}], "directions": {"along [100]": {"the hops in one period of r²SCAN's route, each in some orientation and sense": [3, 2], "limiting hop": {"r²SCAN": 3, "PBEsol": 3, "RPBE": 3}, "migration barrier, eV": {"r²SCAN": 1.4, "PBEsol": 1.41, "RPBE": 1.23, "spread": "0.18 eV, or 13% of their mean size"}, "activation energy, with its formation, eV": {"r²SCAN": 1.83, "PBEsol": 1.94, "RPBE": 1.68, "spread": "0.26 eV, or 14% of their mean size"}, "rates": {"r²SCAN unstable mode, i THz": 3.3, "r²SCAN Vineyard prefactor from form 1, in the fixed cell, THz": 1.1, "log10 of the passages over one such saddle each way, per second, over the number of defects in the lowest form": {"100 °C": {"r²SCAN": -6.8, "PBEsol": -6.9, "RPBE": -4.5, "spread": 2.4}, "300 °C": {"r²SCAN": -0.2, "PBEsol": -0.3, "RPBE": 1.3, "spread": 1.6}, "400 °C": {"r²SCAN": 1.6, "PBEsol": 1.5, "RPBE": 2.9, "spread": 1.4}}}, "log10 of the defect's own diffusion coefficient at 300 °C, in cm²/s": {"r²SCAN": -14.4, "PBEsol": -14.5, "RPBE": -13.1}, "log10 of δD, in cm³/s": {"100 °C": {"r²SCAN": -34.1, "PBEsol": -35.6, "RPBE": -32.2, "spread": 3.4}, "300 °C": {"r²SCAN": -25.4, "PBEsol": -26.4, "RPBE": -24.2, "spread": 2.2}, "400 °C": {"r²SCAN": -23.0, "PBEsol": -23.8, "RPBE": -22.0, "spread": 1.8}}, "limiting saddle, in r²SCAN": {"moving atoms": [{"element": "Si", "off the straight line": 0.68, "neighbours": {"Rh": "1 at 2.27", "Si": "1 at 2.33, 1 at 3.20"}, "Bader charge": 0.56}], "structure": {"elements, in order": "Si24Rh24Si33Rh32", "positions": [[12.8421, -4.7042, 7.2214], [12.1079, -1.1604, 7.2214], [14.8801, -3.3778, 8.2954], [4.5255, 0.166, 8.2954], [12.8421, -3.3572, 10.0021], [1.019, 0.1865, 10.0021], [7.2977, 2.3833, 7.2214], [17.6524, -1.1604, 7.2214], [9.3356, 3.7097, 8.2954], [10.0699, 0.166, 8.2954], [7.2977, 3.7303, 10.0021], [6.5635, 0.1865, 10.0021], [12.8421, 2.3833, 7.2214], [12.1079, 5.9271, 7.2214], [14.8801, 3.7097, 8.2954], [15.6144, 0.166, 8.2954], [12.8421, 3.7303, 10.0021], [12.1079, 0.1865, 10.0021], [18.3866, 2.3833, 7.2214], [6.5635, -1.1604, 7.2214], [9.3356, -3.3778, 8.2954], [21.1588, 0.166, 8.2954], [7.2977, -3.3572, 10.0021], [17.6524, 0.1865, 10.0021], [11.0774, -3.215, 6.5], [2.7837, 0.3287, 6.5], [13.8496, -1.3232, 9.0168], [11.1004, -4.867, 9.0168], [11.0774, -1.868, 9.2807], [2.7837, 1.6757, 9.2807], [16.6219, -3.215, 6.5], [8.3282, 0.3287, 6.5], [19.3941, -1.3232, 9.0168], [5.556, 2.2206, 9.0168], [16.6219, -1.868, 9.2807], [8.3282, 1.6757, 9.2807], [11.0774, 3.8725, 6.5], [13.8726, 0.3287, 6.5], [2.7607, -1.3232, 9.0168], [11.1004, 2.2206, 9.0168], [11.0774, 5.2195, 9.2807], [13.8726, 1.6757, 9.2807], [5.533, -3.215, 6.5], [19.4171, 0.3287, 6.5], [8.3052, -1.3232, 9.0168], [16.6449, 2.2206, 9.0168], [5.533, -1.868, 9.2807], [19.4171, 1.6757, 9.2807], [14.8891, -1.9869, 11.1051], [4.5207, 1.5472, 11.1051], [12.8192, -1.9351, 12.7702], [12.1014, -5.5111, 12.7989], [14.8914, -0.5076, 13.9746], [15.6013, -4.1142, 13.9146], [12.8087, -0.3922, 15.5356], [12.1062, -4.0391, 15.3734], [9.3367, 5.1003, 11.1147], [10.0625, 1.5596, 11.1088], [18.377, -1.9759, 12.811], [6.5767, 1.5629, 12.782], [20.4814, -0.4998, 13.9796], [10.001, 3.0526, 13.9727], [18.3679, -0.4762, 15.2981], [6.5774, 3.0477, 15.3144], [3.7981, -1.9915, 11.109], [15.6148, 1.5533, 11.1096], [12.84, 5.118, 12.7928], [12.1149, 1.5807, 12.7795], [3.8547, -0.5153, 13.9727], [15.5494, 3.0478, 13.9711], [1.7488, -0.4864, 15.3078], [12.1017, 3.0556, 15.2977], [9.3396, -1.9925, 11.1109], [10.0656, -5.5331, 11.1137], [7.3016, -1.9758, 12.798], [17.6517, 1.5724, 12.788], [9.4142, -0.5285, 13.9776], [10.0224, -4.039, 13.9849], [7.3131, -0.4881, 15.3062], [6.5601, -4.033, 15.304], [2.8639, 5.1746, 16.8838], [2.7654, 0.0525, 11.8297], [11.0962, -3.4838, 11.843], [11.0728, -0.4691, 12.0198], [13.8738, -4.0019, 12.0386], [2.6878, 1.5351, 14.5419], [11.228, -1.9857, 14.5716], [11.0645, -6.0775, 14.832], [13.9463, -2.6689, 14.7395], [8.31, 0.0516, 11.837], [16.6431, -3.4929, 11.8211], [16.6198, -0.4883, 12.0246], [8.3241, 3.0667, 12.0192], [8.2432, 1.5533, 14.5498], [16.6845, -1.9963, 14.6103], [5.536, 0.9893, 14.8112], [8.3248, 4.5518, 14.8384], [13.8508, 0.0573, 11.8149], [11.0955, 3.6057, 11.8323], [11.079, 6.6137, 12.0248], [13.8727, 3.0676, 12.0149], [13.7817, 1.5638, 14.5437], [11.1612, 5.1074, 14.5652], [11.0601, 1.0002, 14.775], [13.874, 4.5458, 14.8197], [19.3954, 0.0541, 11.8394], [5.5546, -3.4895, 11.8326], [5.5359, -0.4831, 12.0225], [8.3282, -4.022, 12.0228], [19.3227, 1.562, 14.5629], [5.6307, -1.9864, 14.5689], [16.6002, 1.0014, 14.8013], [8.3465, -2.5479, 14.8289]]}}}, "across [100]": {"the hops in one period of r²SCAN's route, each in some orientation and sense": [1, 1], "limiting hop": {"r²SCAN": 1, "PBEsol": 1, "RPBE": 1}, "migration barrier, eV": {"r²SCAN": 0.79, "PBEsol": 0.81, "RPBE": 0.7, "spread": "0.11 eV, or 14% of their mean size"}, "activation energy, with its formation, eV": {"r²SCAN": 1.22, "PBEsol": 1.35, "RPBE": 1.16, "spread": "0.19 eV, or 15% of their mean size"}, "rates": {"r²SCAN unstable mode, i THz": 2.2, "r²SCAN Vineyard prefactor from form 1, in the fixed cell, THz": 1.1, "log10 of the passages over one such saddle each way, per second, over the number of defects in the lowest form": {"100 °C": {"r²SCAN": 1.4, "PBEsol": 1.1, "RPBE": 2.5, "spread": 1.4}, "300 °C": {"r²SCAN": 5.1, "PBEsol": 4.9, "RPBE": 5.8, "spread": 0.9}, "400 °C": {"r²SCAN": 6.1, "PBEsol": 5.9, "RPBE": 6.8, "spread": 0.9}}}, "log10 of the defect's own diffusion coefficient at 300 °C, in cm²/s": {"r²SCAN": -9.8, "PBEsol": -10.0, "RPBE": -9.1}, "log10 of δD, in cm³/s": {"100 °C": {"r²SCAN": -26.5, "PBEsol": -28.2, "RPBE": -25.6, "spread": 2.6}, "300 °C": {"r²SCAN": -20.8, "PBEsol": -21.9, "RPBE": -20.2, "spread": 1.7}, "400 °C": {"r²SCAN": -19.2, "PBEsol": -20.1, "RPBE": -18.7, "spread": 1.4}}, "limiting saddle, in r²SCAN": {"moving atoms": [{"element": "Si", "off the straight line": 0.54, "neighbours": {"Rh": "2 at 2.29", "Si": "1 at 3.03, 1 at 3.12"}, "Bader charge": 0.84}], "structure": {"elements, in order": "Si24Rh24Si33Rh32", "positions": [[12.8421, -4.7042, 7.2214], [12.1079, -1.1604, 7.2214], [14.8801, -3.3778, 8.2954], [4.5255, 0.166, 8.2954], [12.8421, -3.3572, 10.0021], [1.019, 0.1865, 10.0021], [7.2977, 2.3833, 7.2214], [17.6524, -1.1604, 7.2214], [9.3356, 3.7097, 8.2954], [10.0699, 0.166, 8.2954], [7.2977, 3.7303, 10.0021], [6.5635, 0.1865, 10.0021], [12.8421, 2.3833, 7.2214], [12.1079, 5.9271, 7.2214], [14.8801, 3.7097, 8.2954], [15.6144, 0.166, 8.2954], [12.8421, 3.7303, 10.0021], [12.1079, 0.1865, 10.0021], [18.3866, 2.3833, 7.2214], [6.5635, -1.1604, 7.2214], [9.3356, -3.3778, 8.2954], [21.1588, 0.166, 8.2954], [7.2977, -3.3572, 10.0021], [17.6524, 0.1865, 10.0021], [11.0774, -3.215, 6.5], [2.7837, 0.3287, 6.5], [13.8496, -1.3232, 9.0168], [11.1004, -4.867, 9.0168], [11.0774, -1.868, 9.2807], [2.7837, 1.6757, 9.2807], [16.6219, -3.215, 6.5], [8.3282, 0.3287, 6.5], [19.3941, -1.3232, 9.0168], [5.556, 2.2206, 9.0168], [16.6219, -1.868, 9.2807], [8.3282, 1.6757, 9.2807], [11.0774, 3.8725, 6.5], [13.8726, 0.3287, 6.5], [2.7607, -1.3232, 9.0168], [11.1004, 2.2206, 9.0168], [11.0774, 5.2195, 9.2807], [13.8726, 1.6757, 9.2807], [5.533, -3.215, 6.5], [19.4171, 0.3287, 6.5], [8.3052, -1.3232, 9.0168], [16.6449, 2.2206, 9.0168], [5.533, -1.868, 9.2807], [19.4171, 1.6757, 9.2807], [14.8847, -1.9695, 11.1085], [4.5221, 1.572, 11.1162], [12.8395, -1.9504, 12.7899], [12.107, -5.4971, 12.796], [14.9514, -0.4785, 13.9465], [15.5688, -4.0165, 13.98], [12.8226, -0.5079, 15.3353], [12.1042, -4.0041, 15.301], [9.3347, 5.1146, 11.113], [10.0607, 1.571, 11.108], [18.3833, -1.9591, 12.8142], [6.5664, 1.5938, 12.7965], [20.4857, -0.4789, 13.9742], [10.0235, 3.0767, 13.9678], [18.4147, -0.4786, 15.3422], [6.5705, 3.0828, 15.3247], [3.7921, -1.9723, 11.1175], [15.5998, 1.574, 11.1148], [12.8351, 5.1408, 12.7987], [12.0805, 1.5869, 12.7681], [3.8583, -0.4693, 13.9791], [15.5578, 3.0856, 13.9656], [1.7565, -0.4468, 15.3047], [12.0933, 3.1211, 15.3409], [9.3399, -1.9724, 11.1103], [10.066, -5.5169, 11.1143], [7.3012, -1.9473, 12.7983], [17.6582, 1.6062, 12.7685], [9.417, -0.4576, 13.9784], [9.9975, -4.0296, 13.9804], [7.3107, -0.4471, 15.3012], [6.5836, -3.9755, 15.3102], [3.9861, 8.0913, 16.6942], [2.7666, 0.0728, 11.8411], [11.0938, -3.4689, 11.8476], [11.0864, -0.4653, 12.0201], [13.8709, -3.9958, 12.035], [2.6952, 1.5895, 14.5723], [11.1615, -1.9621, 14.567], [11.0625, -6.0576, 14.8251], [13.8804, -2.5196, 14.8148], [8.3146, 0.0733, 11.8408], [16.641, -3.4668, 11.8364], [16.632, -0.4483, 12.051], [8.3244, 3.0869, 12.0297], [8.2593, 1.5952, 14.5722], [16.7116, -1.9525, 14.6159], [5.5392, 1.0313, 14.8265], [8.3418, 4.568, 14.84], [13.8637, 0.0769, 11.8546], [11.0961, 3.6214, 11.8285], [11.0797, 6.624, 12.0274], [13.8607, 3.0638, 12.0739], [13.8732, 1.5798, 14.8327], [11.1656, 5.1394, 14.5881], [11.1294, 1.0473, 14.827], [13.8805, 4.5749, 14.8194], [19.3992, 0.0692, 11.8468], [5.5417, -3.4768, 11.8383], [5.5389, -0.4631, 12.0292], [8.3221, -3.9984, 12.0262], [19.2878, 1.5769, 14.5537], [5.6255, -1.956, 14.585], [16.6034, 1.0076, 14.9986], [8.3411, -2.5069, 14.8228]]}}}}, "for reference, copper's adatom on (111), calculated alike": {"migration barrier, eV": {"r²SCAN": 0.05, "PBEsol": 0.05, "RPBE": 0.05}, "activation energy, with its formation, eV": {"r²SCAN": 0.94, "PBEsol": 0.99, "RPBE": 0.75}}, "run_times": ["r²SCAN relaxation of the crystal, and its stresses in each functional, in the DFT code (8 atoms): 112 s on 16 vCPUs (AMD EPYC).", "r²SCAN relaxation of the clean face in the DFT code (28 atoms): 30 s on 16 vCPUs (AMD EPYC).", "r²SCAN relaxation (112 atoms): 63 s on 16 vCPUs (AMD EPYC).", "r²SCAN single point, with a search for lower electronic states, in the DFT code (112 atoms): 885 s on 16 vCPUs (AMD EPYC).", "PBEsol single point, with a search for lower electronic states, in the DFT code (112 atoms): 261 s on 16 vCPUs (AMD EPYC).", "RPBE single point, with a search for lower electronic states, in the DFT code (112 atoms): 346 s on 16 vCPUs (AMD EPYC).", "r²SCAN vibrations in the DFT code, 4 runs (112 to 113 atoms): 81 to 559 s each on one H200.", "search for forms and paths on a learned potential (113 atoms): 617 s on 16 vCPUs (AMD EPYC).", "r²SCAN single points on proposed structures in the DFT code, 2 runs (113 atoms): 187 to 300 s each on 16 vCPUs (AMD EPYC).", "r²SCAN relaxation (113 atoms): 14 s on one H100.", "r²SCAN relaxation (113 atoms): 16 s on one H200.", "r²SCAN climbing-image elastic band in the DFT code, 4 runs (113 atoms): 33 to 44 s each on one H200.", "r²SCAN single point, with a search for lower electronic states, in the DFT code (113 atoms): 37 s on one H100.", "PBEsol single point, with a search for lower electronic states, in the DFT code, 6 runs (113 atoms): 16 to 29 s each on one H200.", "RPBE single point, with a search for lower electronic states, in the DFT code, 6 runs (113 atoms): 18 to 22 s each on one H200.", "r²SCAN single point, with a search for lower electronic states, in the DFT code, 5 runs (113 atoms): 31 to 36 s each on one H200.", "r²SCAN vibrations in the DFT code (113 atoms): 619 s on one H100."]}